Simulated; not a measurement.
{"formula": "La5Zn4Ge", "space_group": "P4/mmm", "property": "magnetic ground state among collinear orders", "method": {"name": "r²SCAN", "program": "dft", "known_error": "On metals with no moment on V to Ni or in an f shell in our tests, it told rightly whether a magnet has a net moment or is an antiferromagnet in 4 of 7, gave moments to 7 of 18 that have no magnetic order, and made weak magnets' moments several times too large. Its competing phases and elements may have used any of our builds. Put on one zero, their energies agreed within 0.13 meV per atom in nine of ten, but about one magnetic run in fifty ended in another state."}, "structure": {"cell": {"a": 3.828, "c": 18.171}, "sites": [["La", "1a", 0, 0, 0], ["La", "2g", 0, 0, 0.202], ["La", "2g", 0, 0, 0.4108], ["Zn", "2h", 0.5, 0.5, 0.1028], ["Zn", "2h", 0.5, 0.5, 0.2992], ["Ge", "1d", 0.5, 0.5, 0.5]], "relaxed_in": "r²SCAN", "starting_structure": "a calculated one from the Alexandria database"}, "values": {"magnetic_order": "none", "kind_of_order_is_decided_in_this_method": true, "net_moment_μB_per_formula_unit": 0.0}, "ground_state": {"method": "r²SCAN", "program": "dft", "energy_above_hull_meV_per_atom": 72}, "notes_on_the_results": {"notes": ["No lower state came from starting with parallel or opposed spins."]}}